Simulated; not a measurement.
{"formula": "CsCuThSe3", "space_group": "Cmcm", "property": "refractive index and optical absorption", "method": {"name": "r²SCAN+rVV10 by independent particles, moved to HSE06's gap, without excitons, local fields, phonons or spin–orbit coupling", "program": "dft", "known_error": "In our tests on 54 crystals with direct gaps over 1.2 eV, it missed the refractive index measured below the gap by 3% on average, while Abbe numbers were about a quarter too high, and absorption near the edge was often only half the measured."}, "notes": ["The onsets share the error of HSE06's gap. In our tests on 80 compounds of Cu or Ag, HSE06 missed the measured gap by 0.35 eV on average, and was usually too narrow.", "Coordinates of k are in the reciprocal axes of the conventional cell.", "The remaining notes are on the crystal's structure and ground state.", "r²SCAN+rVV10 puts Cu's and Ag's filled d levels too high, so such a compound's gap is typically 0.6 to 1.1 eV too narrow, and can close."], "values": {"refractive_index_at_long_wavelengths": 2.39, "electronic_permittivity": 5.72, "refractive_index_at_589_nm": 2.56, "refractive_index_at_589_nm_by_polarisation": {"along a": 2.63, "along b": 2.38, "along c": 2.66}, "birefringence_at_long_wavelengths": 0.209, "birefringence_at_589_nm": 0.283, "abbe_number": null, "onset_of_direct_absorption_at_1_per_μm_eV": 3.0, "onset_above_band_gap_eV": 0.46, "onset_of_direct_absorption_at_10_per_μm_eV": 3.51, "direct_absorption_at_589_nm_per_μm": 0, "efficiency_of_an_ideal_solar_cell_0.5_μm_thick_by_direct_absorption_percent": 4.3}, "structure": {"cell": {"a": 4.214, "b": 15.696, "c": 10.936}, "sites": [["Cs", "4c", 0, 0.2584, 0.25], ["Cu", "4c", 0, 0.5337, 0.25], ["Th", "4a", 0, 0, 0], ["Se", "4c", 0, 0.9427, 0.25], ["Se", "8f", 0, 0.3799, 0.5636]], "relaxed_in": "r²SCAN+rVV10", "starting_structure": "a calculated one from the Open Quantum Materials Database"}, "ground_state": {"method": "r²SCAN+rVV10", "program": "dft", "energy_above_hull_meV_per_atom": 0, "magnetic_order": "none"}, "notes_on_the_results": {"notes": ["Every transition is moved up by 0.64 eV, which makes the least direct gap 2.60 eV, as in HSE06. The band gap in HSE06 is 2.54 eV, and without phonons nothing is absorbed between the two.", "The transition across r²SCAN+rVV10's least direct gap, at the zone-boundary point k = (0, 1, 0), is weak: its Kane energy 2|p|²/m is 0.02 eV, as a mean over polarisations (0.07 along a, 0.00 along b and 0.00 along c). The first transition at that point whose mean Kane energy is 1 eV or more lies 0.72 eV higher.", "Direct absorption that is under 1 per μm, but can still matter in a thick piece, begins at the least direct gap of 2.60 eV.", "Some polarisation reaches 1 per μm at 2.95 eV, and at 3.28 eV all of them do, a spread of 0.33 eV. By axis, it is first reached at 3.28 eV along a, 2.95 eV along b and 3.18 eV along c.", "Up to 10 eV, the mean ε₂, smoothed by 0.1 eV, has peaks of 8.3 at 3.9 eV, 6.5 at 6.0 eV and 6.9 at 7.4 eV.", "The mean index rises by 0.1543 from 656 to 486 nm, for an Abbe number of 10.1, which doesn't count, since the crystal absorbs at or near those wavelengths.", "Sunlight (AM1.5G) offers 5.7 mA/cm² above the band gap of 2.54 eV, of which a film 500 nm thick on a mirror, with no reflection at its front, absorbs 2.1 by direct transitions. With only the radiative loss of a perfect absorber with that gap, a film's efficiency would be 4.3%."]}, "run_times": {"this_property": ["HSE06 single point (12 atoms, 48 k-points): 42 s on 16 vCPUs (Intel Xeon).", "r²SCAN+rVV10 single point with independent-particle optics (12 atoms, 81 k-points, 176 bands, k·p interpolation between the k-points): 3.0 min on 4 vCPUs (Intel Xeon).", "r²SCAN+rVV10 single point with independent-particle optics (12 atoms, 81 k-points, 1 k-point for the optics, 47 empty bands): 74 s on 4 vCPUs (Intel Xeon).", "Together these used 28 vCPU-minutes."]}}